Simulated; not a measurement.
{"formula": "Ba2ZrS4", "space_group": "I4/mmm", "property": "relaxed structure and ground state", "method": {"name": "vdW-DF3-opt2", "program": "VASP 6.6.1", "in_general": "The crystal is relaxed with density functional theory in VASP, a plane-wave PAW code, using vdW-DF3-opt2, a nonlocal van der Waals functional, with spin. DFT starts from a learned potential's guess (PET-MAD or PET-OMat) where that lies near the starting structure, and from the starting structure too where the guess goes far. A few collinear magnetic orders are tried wherever a moment survives, and the relaxation keeps the starting symmetry unless such an order lowers it. All this is at 0 K, for perfectly ordered crystals, without zero-point energy, spin–orbit coupling or a Hubbard U. VASP gives the energies, forces and stresses, and our own optimiser moves the atoms and the cell, with the stress corrected for the finite cutoff."}, "values": {"volume_Å3_per_atom": 27.42, "density_g_per_cm3": 4.27, "formation_energy_eV_per_atom": -2.053, "band_gap_eV": 0.56, "least_direct_gap_eV": 0.68, "magnetic_order": "none"}, "structure": {"cell": {"a": 4.946, "c": 15.694}, "sites": [["Ba", "4e", 0, 0, 0.3587], ["Zr", "2a", 0, 0, 0], ["S", "4c", 0, 0.5, 0], ["S", "4e", 0, 0, 0.1641]], "relaxed_in": "vdW-DF3-opt2", "starting_structure": "a calculated one from the Materials Project", "before_relaxation": {"space_group": "I4/mmm", "cell": {"a": 4.989, "c": 15.881}, "sites": [["Ba", "4e", 0, 0, 0.3582], ["Zr", "2a", 0, 0, 0], ["S", "4c", 0, 0.5, 0], ["S", "4e", 0, 0, 0.1627]]}}, "notes_on_the_results": {"notes": ["Relaxed Ba₂ZrS₄: space group I4/mmm, 7 atoms in the primitive cell, 27.42 Å³ per atom, 4.27 g/cm³", "Neighbours: Ba has 9 S (1 at 3.05, 4 at 3.32 and 4 at 3.52 Å). Zr has 6 S (4 at 2.47 and 2 at 2.58 Å) [ZrS₆ octahedron]. S1 has 2 Zr at 2.47 Å (180° apart) and 4 Ba at 3.32 Å. S2 has 1 Zr at 2.58 Å and 5 Ba (1 at 3.05 and 4 at 3.52 Å).", "Formation energy: −2.053 eV per atom, from bcc Ba (space group Im-3m), hcp Zr (space group P6_3/mmc) and orthorhombic S₈ (space group Fddd).", "Magnetism: no moments survive from a start with parallel spins.", "Band gap (vdW-DF3-opt2): 0.56 eV, indirect, from the zone-boundary point k = (0.5, 0.5, 0) to Γ. The least direct gap is 0.68 eV, at Γ. Here k is in the reciprocal axes of the conventional cell."]}, "run_times": {"this_calculation": ["VASP, vdW-DF3-opt2 single point, 3 runs (7 atoms): from 38 s (100 k-points) to 76 s (144 k-points) on 16 vCPUs (AMD EPYC), summing to 2.6 min.", "The learned potential PET-OMat, finite-difference Hessian to precondition DFT's relaxation (7 atoms): 11 s on 4 vCPUs (AMD EPYC).", "VASP, vdW-DF3-opt2 relaxation (7 atoms, 75 k-points, 4 steps): 86 s on 16 vCPUs (AMD EPYC).", "VASP, vdW-DF3-opt2 single point with band energies (7 atoms, 100 k-points, bands at 73 k-points): 70 s on 16 vCPUs (AMD EPYC).", "Together these used 84 vCPU-minutes."]}}